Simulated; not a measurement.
{"formula": "InAlO3", "space_group": "P6_3/mmc", "property": "spin–orbit splittings at the band edges", "method": {"name": "r²SCAN with spin–orbit coupling", "program": "dft", "known_error": "In our tests on 11 semiconductors with no atom heavier than tellurium, r²SCAN's split-off energies were typically 5% under the measured ones (in Carrier and Wei, arXiv:cond-mat/0403409), while its gaps are usually too narrow, and its spin splittings have had only one test against measurement (Sakano et al., arXiv:1205.3005)."}, "notes": ["The bands, and so the gap, were made self-consistent with spin–orbit coupling, with no atom moved.", "The crystal has an inversion, which with time reversal keeps every level twofold, so no band's spins are split.", "Coordinates of k are in the reciprocal axes of the conventional cell.", "The remaining notes are on the crystal's structure and ground state.", "The gap in r²SCAN is typically 20 to 30% too narrow, by our tests."], "caution": "The crystal's structure or ground state is in some doubt; see the notes after the results.", "structure": {"cell": {"a": 3.251, "c": 11.873}, "sites": [["In", "2a", 0, 0, 0], ["Al", "2c", "1/3", "2/3", 0.25], ["O", "2b", 0, 0, 0.25], ["O", "4f", "1/3", "2/3", 0.0917]], "relaxed_in": "r²SCAN", "starting_structure": "a calculated one from the Materials Project"}, "values": {"r²SCAN_gap_without_the_coupling_eV": 3.04, "r²SCAN_gap_with_the_coupling_eV": 3.04, "valence_top_at": "near k = (0.25, 0, 0)", "conduction_bottom_at": "Γ", "valence_spin_splitting_meV": 0, "valence_spin_splitting_coefficient_α_eV_Å": 0, "conduction_spin_splitting_meV": 0, "conduction_spin_splitting_coefficient_α_eV_Å": 0}, "ground_state": {"method": "r²SCAN", "program": "dft", "energy_above_hull_meV_per_atom": 32, "magnetic_order": "none"}, "notes_on_the_results": {"notes": ["Without the coupling, neither edge is a threefold level that lies clear of the other bands, so no split-off energy is given.", "The remaining notes are on the crystal's structure and ground state.", "Learned potentials relaxed some other structures of this formula and put them higher, and DFT didn't calculate them, so one may still be lower."]}, "run_times": {"this_property": ["r²SCAN+SOC single point with band energies (10 atoms, 98 k-points, with a search for the band edges): 13 s on 16 vCPUs (AMD EPYC)."]}}